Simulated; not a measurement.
{"series": "Permittivity and gap: perovskite BaZrO₃ with 1 M for Zr and 1 F for O in 8 formula units, in the lowest arrangement found, stress-free", "what_changes": "M", "about": "These values are gathered from the members' own records, and the series may have further members that aren't given here. A pair of members is compared in the methods that have both. The methods disagree on it if two put it in opposite orders, each by more than any stated margin, and it's otherwise too close to tell if one is within that margin. Signs are counted likewise. A percentage is null where the mean size is within the margin. Agreement between methods doesn't show that they're right.", "quantities": [{"quantity": "1000 over the mean static permittivity", "methods_and_checks": ["DFT in VASP at 0 K, in small ordered cells, from structures that the learned potential PET-MAD proposed. Each functional has its own relaxations. A ferroelectric cell's permittivity is that of one frozen domain. So a dopant or strain that makes it more polar can lower it here, and yet raise it at room temperature, by bringing the Curie point nearer. No such permittivity has a check against measurements. Of the checks against measurements that bear on such cells, r²SCAN+rVV10 passed 2 and missed 1, as the members' records say. It missed the check of changes with doping and alloying. A doped cell is one arrangement in one shape of cell, either of which can decide the sign of a change."], "members": [{"member": "Al", "note": "By formal charges, its ions' shifts give a polarisation in µC/cm² of 2.6 in r²SCAN+rVV10, 2.7 in PBEsol and 2.6 in the LDA. Its own record lists a doubt.", "r²SCAN+rVV10": 24.5, "PBEsol": 21.5, "LDA": 24.1}, {"member": "Ga", "note": "By formal charges, its ions' shifts give a polarisation in µC/cm² of 1.6 in r²SCAN+rVV10, 1.5 in PBEsol and 1.5 in the LDA. Its own record lists a doubt.", "r²SCAN+rVV10": 24.6, "PBEsol": 21.4, "LDA": 23.9}, {"member": "In", "note": "By formal charges, its ions' shifts give a polarisation in µC/cm² of 1.7 in r²SCAN+rVV10, 1.7 in PBEsol and 1.7 in the LDA. Its own record lists a doubt.", "r²SCAN+rVV10": 24.7, "PBEsol": 22.0, "LDA": 24.6}, {"member": "Sc", "note": "By formal charges, its ions' shifts give a polarisation in µC/cm² of 1.9 in r²SCAN+rVV10, 2 in PBEsol and 2 in the LDA. Its own record lists a doubt.", "r²SCAN+rVV10": 23.0, "PBEsol": 20.4, "LDA": 23.2}, {"member": "Y", "note": "By formal charges, its ions' shifts give a polarisation in µC/cm² of 1 in r²SCAN+rVV10, 1.3 in PBEsol and 1.3 in the LDA. Its own record lists a doubt.", "r²SCAN+rVV10": 23.0, "PBEsol": 20.2, "LDA": 23.1}], "agreement": {"margin": 0.4, "all methods": {"on_each_member's_sign": {"agree": 5, "disagree": 0}, "on_each_pair's_order": {"agree": 6, "disagree": 0, "too_close_to_tell": 4}}, "PBEsol against r²SCAN+rVV10": {"on_each_member's_sign": {"agree": 5, "disagree": 0}, "on_each_pair's_order": {"agree": 6, "disagree": 0, "too_close_to_tell": 4}, "mean_difference": -2.86, "mean_absolute_difference_as_percent_of_the_mean_size": 11.9, "mean_absolute_difference_in_changes_between_members_as_percent_of_their_mean_size": 30.0}, "LDA against r²SCAN+rVV10": {"on_each_member's_sign": {"agree": 5, "disagree": 0}, "on_each_pair's_order": {"agree": 6, "disagree": 0, "too_close_to_tell": 4}, "mean_difference": -0.18, "mean_absolute_difference_as_percent_of_the_mean_size": 1.3, "mean_absolute_difference_in_changes_between_members_as_percent_of_their_mean_size": 46.0}}}, {"quantity": "the permittivity between fields of ±1 MV/cm along the most polarisable axis", "methods_and_checks": ["DFT in VASP at 0 K, in small ordered cells, from structures that the learned potential PET-MAD proposed. Each functional has its own relaxations. For such cells it has no check against measurements. A doped cell is one arrangement in one shape of cell, either of which can decide the sign of a change."], "members": [{"member": "Al", "note": "Its own record lists a doubt.", "r²SCAN+rVV10": 44.2, "PBEsol": 50.8, "LDA": 44.1}, {"member": "Ga", "note": "Its own record lists a doubt.", "r²SCAN+rVV10": 43.6, "PBEsol": 50.5, "LDA": 44.9}, {"member": "In", "note": "Its own record lists a doubt.", "r²SCAN+rVV10": 44.1, "PBEsol": 50.9, "LDA": 44.9}, {"member": "Sc", "note": "Its own record lists a doubt.", "r²SCAN+rVV10": 44.9, "PBEsol": 52.4, "LDA": 45.6}, {"member": "Y", "note": "Its own record lists a doubt.", "r²SCAN+rVV10": 46.8, "PBEsol": 53.8, "LDA": 47.3}], "agreement": {"margin": 1.4, "all methods": {"on_each_member's_sign": {"agree": 5, "disagree": 0}, "on_each_pair's_order": {"agree": 3, "disagree": 0, "too_close_to_tell": 7}}, "PBEsol against r²SCAN+rVV10": {"on_each_member's_sign": {"agree": 5, "disagree": 0}, "on_each_pair's_order": {"agree": 3, "disagree": 0, "too_close_to_tell": 7}, "mean_difference": 6.96, "mean_absolute_difference_as_percent_of_the_mean_size": 15.6, "mean_absolute_difference_in_changes_between_members_as_percent_of_their_mean_size": 27.8}, "LDA against r²SCAN+rVV10": {"on_each_member's_sign": {"agree": 5, "disagree": 0}, "on_each_pair's_order": {"agree": 4, "disagree": 0, "too_close_to_tell": 6}, "mean_difference": 0.64, "mean_absolute_difference_as_percent_of_the_mean_size": 1.5, "mean_absolute_difference_in_changes_between_members_as_percent_of_their_mean_size": 43.1}}}, {"quantity": "the gap, in eV", "methods_and_checks": ["DFT in VASP at 0 K, in small ordered cells, from structures that the learned potential PET-MAD proposed. Each functional has its own relaxations, but for the hybrids and any G₀W₀, which are on the r²SCAN+rVV10 structures. Of the checks against measurements that bear on such cells, HSE06 passed 1 and missed none, as the members' records say. A doped cell is one arrangement in one shape of cell, either of which can decide the sign of a change."], "members": [{"member": "Al", "note": "Its own record lists a doubt.", "r²SCAN+rVV10": 3.56, "PBEsol": 3.07, "LDA": 3.09, "HSE06": 4.58, "dielectric-dependent hybrid": 4.97}, {"member": "Ga", "note": "Its own record lists a doubt.", "r²SCAN+rVV10": 3.68, "PBEsol": 3.18, "LDA": 3.2, "HSE06": 4.71, "dielectric-dependent hybrid": 5.08}, {"member": "In", "note": "Its own record lists a doubt.", "r²SCAN+rVV10": 3.7, "PBEsol": 3.19, "LDA": 3.16, "HSE06": 4.71, "dielectric-dependent hybrid": 5.09}, {"member": "Sc", "note": "Its own record lists a doubt.", "r²SCAN+rVV10": 3.66, "PBEsol": 3.17, "LDA": 3.21, "HSE06": 4.68, "dielectric-dependent hybrid": 5.04}, {"member": "Y", "note": "Its own record lists a doubt.", "r²SCAN+rVV10": 3.71, "PBEsol": 3.19, "LDA": 3.19, "HSE06": 4.73, "dielectric-dependent hybrid": 5.11}], "agreement": {"margin": 0.02, "all methods": {"on_each_member's_sign": {"agree": 5, "disagree": 0}, "on_each_pair's_order": {"agree": 4, "disagree": 1, "too_close_to_tell": 5}}, "PBEsol against r²SCAN+rVV10": {"on_each_member's_sign": {"agree": 5, "disagree": 0}, "on_each_pair's_order": {"agree": 4, "disagree": 0, "too_close_to_tell": 6}, "mean_difference": -0.502, "mean_absolute_difference_as_percent_of_the_mean_size": 13.7, "mean_absolute_difference_in_changes_between_members_as_percent_of_their_mean_size": 23.5}, "LDA against r²SCAN+rVV10": {"on_each_member's_sign": {"agree": 5, "disagree": 0}, "on_each_pair's_order": {"agree": 4, "disagree": 1, "too_close_to_tell": 5}, "mean_difference": -0.492, "mean_absolute_difference_as_percent_of_the_mean_size": 13.4, "mean_absolute_difference_in_changes_between_members_as_percent_of_their_mean_size": 67.6}, "HSE06 against r²SCAN+rVV10": {"on_each_member's_sign": {"agree": 5, "disagree": 0}, "on_each_pair's_order": {"agree": 6, "disagree": 0, "too_close_to_tell": 4}, "mean_difference": 1.02, "mean_absolute_difference_as_percent_of_the_mean_size": 27.9, "mean_absolute_difference_in_changes_between_members_as_percent_of_their_mean_size": 11.8}, "dielectric-dependent hybrid against r²SCAN+rVV10": {"on_each_member's_sign": {"agree": 5, "disagree": 0}, "on_each_pair's_order": {"agree": 7, "disagree": 0, "too_close_to_tell": 3}, "mean_difference": 1.4, "mean_absolute_difference_as_percent_of_the_mean_size": 38.1, "mean_absolute_difference_in_changes_between_members_as_percent_of_their_mean_size": 20.6}}}]}